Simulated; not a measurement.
{"formula": "Ni5RhPt6", "space_group": "Immm", "property": "magnetocrystalline anisotropy and orbital moments", "method": {"name": "r²SCAN with spin–orbit coupling, in the projected form, by second variation, summed by tetrahedra, without the spins' canting", "program": "dft", "known_error": "On 20 ferromagnetic metals in our tests, given their measured structures and orders, it had the measured easy direction for 16 and the anisotropy constant within a factor of two for 10, but another order can reverse its sign. r²SCAN has no unique form for spins that can tilt. On 60 random magnets with small cells, in the DFT code but with smearing, older PAW data and coarser k-meshes, the spin–orbit part in its multicollinear form, which we trust less, differed from the projected form's by a median of 21%, and had the other sign for 6."}, "notes": ["The anisotropy field is 2K/M, the magnetic hardness is √(K/μ₀M²), and the bound on the energy product is for a coercivity as large as that field.", "With so heavy an element, second variation can be a third off a self-consistent result.", "The anisotropy is for 0 K, and includes the dipolar energy. We haven't tested the orbital moments against measurements.", "An element's sites are numbered as they come in the structure.", "The remaining notes are on the crystal's structure and ground state.", "The magnetic orders were compared without spin–orbit coupling, which is strong on Rh, and can change which is lowest.", "r²SCAN can give a metal moments that are too large, or that the real one lacks, and can choose the wrong order."], "values": {"anisotropy_constant_MJ_per_m3": 4.45, "anisotropy_energy_meV_per_magnetic_atom": 0.74, "easy_axis": "b", "hard_axis": "c", "direction_is_clear_of_the_k_point_error": true, "anisotropy_field_T": 20, "magnetic_hardness_parameter": 4.18, "bound_on_the_energy_product_kJ_per_m3": 64, "spin_magnetisation_T": 0.57, "orbital_moments_μB": {"spins along b": {"Ni1": 0.031, "Ni2": 0.044, "Ni3": 0.035, "Rh": 0.061, "Pt1": 0.087, "Pt2": 0.088}, "spins along a": {"Ni1": 0.007, "Ni2": 0.018, "Ni3": 0.015, "Rh": 0.037, "Pt1": 0.118, "Pt2": 0.11}}}, "structure": {"cell": {"a": 3.828, "b": 7.315, "c": 11.48}, "sites": [["Ni", "2a", 0, 0, 0], ["Ni", "4i", 0, 0, 0.3385], ["Ni", "4j", 0.5, 0, 0.1711], ["Rh", "2d", 0.5, 0, 0.5], ["Pt", "4h", 0, 0.2624, 0.5], ["Pt", "8l", 0, 0.2428, 0.168]], "relaxed_in": "r²SCAN", "starting_structure": "a calculated one from the Alexandria database"}, "ground_state": {"method": "r²SCAN", "program": "dft", "energy_above_hull_meV_per_atom": 8, "magnetic_order": "ferromagnetic"}, "notes_on_the_results": {"notes": ["Spin–orbit coupling is added to the collinear state by second variation. In r²SCAN the spin moments within atomic spheres are Ni1 0.96, Ni2 0.97, Ni3 1.03, Rh 0.91, Pt1 0.40, Pt2 0.40 μB. The magnetic atoms are taken to be those of Ni1, Ni2, Ni3 and Rh.", "The easiest direction is b. Spins along a cost 0.74 meV per magnetic atom more, and along c, the hardest, 1.11. The barrier between the first two is K = 4.45 MJ/m³, to within about 0.11 from the k-points and how they are summed.", "In meV per magnetic atom, the energy along a less that along b is made of +0.75 from spin–orbit coupling in second variation with smearing, +0.00 from removing the smearing and +0.00 from the dipolar fields between the atoms (without a sample's shape). Half the change in each element's spin–orbit energy is Ni +0.35, Rh −0.34, Pt +0.71. That splits what two elements cause together equally between them, and would add up to the first part if second order were exact.", "Orbital moments are means over a site's atoms, projected on orthogonalised (Löwdin) atomic orbitals, in second variation, and positive where parallel to the atom's spin.", "The dipolar part is summed over the spin density of the run without spin–orbit coupling. It leaves out each atom's field on itself, taking an atom to be all the points that lie nearest to it.", "In its projected form, r²SCAN sees the spin density only along the direction that is being tested, so a tilt of the spins away from that direction has no exchange field. Symmetry lets the spins cant when they lie along some of these directions. The projected form leaves out the energy of that canting, which can exceed the whole anisotropy, and reverse its sign.", "The finest k-mesh has 10,125 points. The directions' energies are summed on it by tetrahedra, which have no smearing but converge more slowly with the k-mesh. The density, the spin and orbital moments and the elements' shares have a Gaussian smearing of 0.1 eV. The PAW data and the cutoff, of 627 eV, are the defaults of the DFT code."]}, "run_times": {"this_property": ["r²SCAN single point (12 atoms, 375 k-points, spin-polarised): 65 s on 8 vCPUs (Intel Xeon).", "NumPy and SciPy, dipolar sum over the spin density: 8 s on 8 vCPUs (Intel Xeon).", "r²SCAN single point with force-theorem magnetic anisotropy, continued from the converged state, 2 runs (12 atoms, 375 k-points, spin-polarised): 12 min (3,000-point k-mesh for the non-self-consistent bands) and 27 min (10,125-point k-mesh for the non-self-consistent bands) on 8 vCPUs (Intel Xeon).", "Together these used 5.4 vCPU-hours."]}}